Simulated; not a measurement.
{"series": "Ions by the loss of NH2 from ZrClₙ(NH2), in the gas", "what_changes": "the number of Cl ligands, n", "about": "These values are gathered from the members' own records, and the series may have further members that aren't given here. A pair of members is compared in the methods that have both. The methods disagree on it if two put it in opposite orders, each by more than any stated margin, and it's otherwise too close to tell if one is within that margin. Signs are counted likewise. A percentage is null where the mean size is within the margin. Agreement between methods doesn't show that they're right.", "quantities": [{"quantity": "the threshold at 0 K of dissociative attachment, with the electron on what is lost, in eV", "methods_and_checks": ["A threshold is the least energy that an electron has to bring for the parts at rest, with no barrier or resonance calculated, and a negative one means that the step gives out energy. Single points in PySCF, in a triple-zeta basis with diffuse functions (quadruple zeta for CCSD(T)), on ωB97X-D3(BJ) structures, with a shared spin–orbit shift and, unless the value is vertical, zero-point energy. A member may never have been made. Each ion has the lowest form that any start reached. Other isomers weren't searched for, and may lie lower. Thresholds of attachment aren't checked against measurements."], "members": [{"member": "e⁻ + Zr(NH2) → Zr + NH2⁻", "note": "The methods disagree on the spin of Zr(NH2): the quartet is lower in PBE0-D3(BJ) and r²SCAN-D4, by up to 0.06 eV. The relaxed Zr(NH2) is taken as the doublet in every method. In the reference determinant of B2GP-PLYP-D3(BJ), Zr(NH2) is a mixture of spins (⟨S²⟩ is 0.93, against 0.75 for a pure doublet), which makes B2GP-PLYP-D3(BJ) less sure. Its own record has more doubts.", "ωB97M-V": 3.29, "PBE0-D3(BJ)": 3.47, "r²SCAN-D4": 3.41, "B2GP-PLYP-D3(BJ)": 3.28, "CCSD(T)": 3.31}, {"member": "e⁻ + ZrCl(NH2) → ZrCl + NH2⁻", "note": "The singlet of ZrCl(NH2) lies too close to its triplet to be sure of its spin. The doublet of ZrCl lies too close to its quartet to be sure of its spin.", "ωB97M-V": 3.79, "PBE0-D3(BJ)": 3.8, "r²SCAN-D4": 3.74, "B2GP-PLYP-D3(BJ)": 3.89, "CCSD(T)": 3.86}, {"member": "e⁻ + ZrCl2(NH2) → ZrCl2 + NH2⁻", "ωB97M-V": 3.89, "PBE0-D3(BJ)": 3.91, "r²SCAN-D4": 3.89, "B2GP-PLYP-D3(BJ)": 3.91, "CCSD(T)": 3.88}, {"member": "e⁻ + ZrCl3(NH2) → ZrCl3 + NH2⁻", "ωB97M-V": 3.56, "PBE0-D3(BJ)": 3.62, "r²SCAN-D4": 3.59, "B2GP-PLYP-D3(BJ)": 3.63, "CCSD(T)": 3.55}], "agreement": {"margin": 0.05, "all methods": {"on_each_member's_sign": {"agree": 4, "disagree": 0}, "on_each_pair's_order": {"agree": 5, "disagree": 0, "too_close_to_tell": 1}}, "PBE0-D3(BJ) against ωB97M-V": {"on_each_member's_sign": {"agree": 4, "disagree": 0}, "on_each_pair's_order": {"agree": 6, "disagree": 0}, "mean_difference": 0.0675, "mean_absolute_difference_as_percent_of_the_mean_size": 1.9, "mean_absolute_difference_in_changes_between_members_as_percent_of_their_mean_size": 27.1}, "r²SCAN-D4 against ωB97M-V": {"on_each_member's_sign": {"agree": 4, "disagree": 0}, "on_each_pair's_order": {"agree": 6, "disagree": 0}, "mean_difference": 0.025, "mean_absolute_difference_as_percent_of_the_mean_size": 1.4, "mean_absolute_difference_in_changes_between_members_as_percent_of_their_mean_size": 26.6}, "B2GP-PLYP-D3(BJ) against ωB97M-V": {"on_each_member's_sign": {"agree": 4, "disagree": 0}, "on_each_pair's_order": {"agree": 5, "disagree": 0, "too_close_to_tell": 1}, "mean_difference": 0.045, "mean_absolute_difference_as_percent_of_the_mean_size": 1.4, "mean_absolute_difference_in_changes_between_members_as_percent_of_their_mean_size": 18.7}, "CCSD(T) against ωB97M-V": {"on_each_member's_sign": {"agree": 4, "disagree": 0}, "on_each_pair's_order": {"agree": 5, "disagree": 0, "too_close_to_tell": 1}, "mean_difference": 0.0175, "mean_absolute_difference_as_percent_of_the_mean_size": 0.8, "mean_absolute_difference_in_changes_between_members_as_percent_of_their_mean_size": 13.3}}}, {"quantity": "the threshold at 0 K of dissociative ionisation, in eV", "methods_and_checks": ["A threshold is the least energy that an electron has to bring for the parts at rest, with no barrier or resonance calculated, and a negative one means that the step gives out energy. Single points in PySCF, in a triple-zeta basis with diffuse functions (quadruple zeta for CCSD(T)), on ωB97X-D3(BJ) structures, with a shared spin–orbit shift and, unless the value is vertical, zero-point energy. A member may never have been made. Each ion has the lowest form that any start reached. Other isomers weren't searched for, and may lie lower. The check that follows covers only the members that are marked as within it. On 16 measured thresholds of dissociative ionisation (of halomethanes, three hydrides and three carbonyls), ωB97M-V is off by a mean of 0.25 eV (2.1%), which passes the limit of 3% that was set beforehand, as do its trends."], "members": [{"member": "e⁻ + Zr(NH2) → Zr⁺ + NH2 + 2 e⁻", "note": "The methods disagree on the spin of Zr(NH2): the quartet is lower in PBE0-D3(BJ) and r²SCAN-D4, by up to 0.06 eV. The relaxed Zr(NH2) is taken as the doublet in every method. In the reference determinant of B2GP-PLYP-D3(BJ), Zr(NH2) is a mixture of spins (⟨S²⟩ is 0.93, against 0.75 for a pure doublet), which makes B2GP-PLYP-D3(BJ) less sure. Its own record has more doubts.", "ωB97M-V": 10.52, "PBE0-D3(BJ)": 10.33, "r²SCAN-D4": 10.31, "B2GP-PLYP-D3(BJ)": 10.45, "CCSD(T)": 10.66}, {"member": "e⁻ + ZrCl(NH2) → ZrCl⁺ + NH2 + 2 e⁻", "note": "The singlet of ZrCl(NH2) lies too close to its triplet to be sure of its spin.", "ωB97M-V": 10.98, "PBE0-D3(BJ)": 10.97, "r²SCAN-D4": 10.94, "B2GP-PLYP-D3(BJ)": 11.0, "CCSD(T)": 11.06}, {"member": "e⁻ + ZrCl2(NH2) → ZrCl2⁺ + NH2 + 2 e⁻", "ωB97M-V": 11.76, "PBE0-D3(BJ)": 11.67, "r²SCAN-D4": 11.62, "B2GP-PLYP-D3(BJ)": 11.79, "CCSD(T)": 11.86}, {"member": "e⁻ + ZrCl3(NH2) → ZrCl3⁺ + NH2 + 2 e⁻", "ωB97M-V": 12.12, "PBE0-D3(BJ)": 11.97, "r²SCAN-D4": 11.89, "B2GP-PLYP-D3(BJ)": 12.1, "CCSD(T)": 12.16}], "agreement": {"margin": 0.05, "all methods": {"on_each_member's_sign": {"agree": 4, "disagree": 0}, "on_each_pair's_order": {"agree": 6, "disagree": 0}}, "PBE0-D3(BJ) against ωB97M-V": {"on_each_member's_sign": {"agree": 4, "disagree": 0}, "on_each_pair's_order": {"agree": 6, "disagree": 0}, "mean_difference": -0.11, "mean_absolute_difference_as_percent_of_the_mean_size": 1.0, "mean_absolute_difference_in_changes_between_members_as_percent_of_their_mean_size": 10.8}, "r²SCAN-D4 against ωB97M-V": {"on_each_member's_sign": {"agree": 4, "disagree": 0}, "on_each_pair's_order": {"agree": 6, "disagree": 0}, "mean_difference": -0.155, "mean_absolute_difference_as_percent_of_the_mean_size": 1.4, "mean_absolute_difference_in_changes_between_members_as_percent_of_their_mean_size": 11.5}, "B2GP-PLYP-D3(BJ) against ωB97M-V": {"on_each_member's_sign": {"agree": 4, "disagree": 0}, "on_each_pair's_order": {"agree": 6, "disagree": 0}, "mean_difference": -0.01, "mean_absolute_difference_as_percent_of_the_mean_size": 0.3, "mean_absolute_difference_in_changes_between_members_as_percent_of_their_mean_size": 6.1}, "CCSD(T) against ωB97M-V": {"on_each_member's_sign": {"agree": 4, "disagree": 0}, "on_each_pair's_order": {"agree": 6, "disagree": 0}, "mean_difference": 0.09, "mean_absolute_difference_as_percent_of_the_mean_size": 0.8, "mean_absolute_difference_in_changes_between_members_as_percent_of_their_mean_size": 5.7}}}, {"quantity": "the threshold at 0 K of dissociative attachment, with the electron on what remains, in eV", "methods_and_checks": ["A threshold is the least energy that an electron has to bring for the parts at rest, with no barrier or resonance calculated, and a negative one means that the step gives out energy. Single points in PySCF, in a triple-zeta basis with diffuse functions (quadruple zeta for CCSD(T)), on ωB97X-D3(BJ) structures, with a shared spin–orbit shift and, unless the value is vertical, zero-point energy. A member may never have been made. Each ion has the lowest form that any start reached. Other isomers weren't searched for, and may lie lower. Thresholds of attachment aren't checked against measurements."], "members": [{"member": "e⁻ + Zr(NH2) → Zr⁻ + NH2", "note": "The methods disagree on the spin of Zr(NH2): the quartet is lower in PBE0-D3(BJ) and r²SCAN-D4, by up to 0.06 eV. The relaxed Zr(NH2) is taken as the doublet in every method. In the reference determinant of B2GP-PLYP-D3(BJ), Zr(NH2) is a mixture of spins (⟨S²⟩ is 0.93, against 0.75 for a pure doublet), which makes B2GP-PLYP-D3(BJ) less sure. Its own record has more doubts.", "ωB97M-V": 3.67, "PBE0-D3(BJ)": 3.4, "r²SCAN-D4": 3.28, "B2GP-PLYP-D3(BJ)": 3.73, "CCSD(T)": 3.72}, {"member": "e⁻ + ZrCl(NH2) → ZrCl⁻ + NH2", "note": "The singlet of ZrCl(NH2) lies too close to its triplet to be sure of its spin. In the reference determinant of B2GP-PLYP-D3(BJ), ZrCl⁻ is a mixture of spins (⟨S²⟩ is 2.22, against 2.00 for a pure triplet), which makes B2GP-PLYP-D3(BJ) less sure.", "ωB97M-V": 3.33, "PBE0-D3(BJ)": 3.4, "r²SCAN-D4": 3.37, "B2GP-PLYP-D3(BJ)": 3.46, "CCSD(T)": 3.29}, {"member": "e⁻ + ZrCl2(NH2) → ZrCl2⁻ + NH2", "ωB97M-V": 3.0, "PBE0-D3(BJ)": 3.18, "r²SCAN-D4": 3.09, "B2GP-PLYP-D3(BJ)": 3.09, "CCSD(T)": 3.02}, {"member": "e⁻ + ZrCl3(NH2) → ZrCl3⁻ + NH2", "note": "The methods disagree on the spin of ZrCl3⁻: the triplet is lower in PBE0-D3(BJ), by up to 0.02 eV. The relaxed ZrCl3⁻ is taken as the singlet in every method. In the reference determinant of B2GP-PLYP-D3(BJ), ZrCl3⁻ is a mixture of spins (⟨S²⟩ is 0.62, against 0.00 for a pure singlet), which makes B2GP-PLYP-D3(BJ) less sure.", "ωB97M-V": 2.81, "PBE0-D3(BJ)": 2.87, "r²SCAN-D4": 2.84, "B2GP-PLYP-D3(BJ)": 2.98, "CCSD(T)": 2.82}], "agreement": {"margin": 0.05, "all methods": {"on_each_member's_sign": {"agree": 4, "disagree": 0}, "on_each_pair's_order": {"agree": 5, "disagree": 1}}, "PBE0-D3(BJ) against ωB97M-V": {"on_each_member's_sign": {"agree": 4, "disagree": 0}, "on_each_pair's_order": {"agree": 5, "disagree": 0, "too_close_to_tell": 1}, "mean_difference": 0.01, "mean_absolute_difference_as_percent_of_the_mean_size": 4.5, "mean_absolute_difference_in_changes_between_members_as_percent_of_their_mean_size": 46.7}, "r²SCAN-D4 against ωB97M-V": {"on_each_member's_sign": {"agree": 4, "disagree": 0}, "on_each_pair's_order": {"agree": 5, "disagree": 1}, "mean_difference": -0.0575, "mean_absolute_difference_as_percent_of_the_mean_size": 4.3, "mean_absolute_difference_in_changes_between_members_as_percent_of_their_mean_size": 49.8}, "B2GP-PLYP-D3(BJ) against ωB97M-V": {"on_each_member's_sign": {"agree": 4, "disagree": 0}, "on_each_pair's_order": {"agree": 6, "disagree": 0}, "mean_difference": 0.112, "mean_absolute_difference_as_percent_of_the_mean_size": 3.5, "mean_absolute_difference_in_changes_between_members_as_percent_of_their_mean_size": 12.7}, "CCSD(T) against ωB97M-V": {"on_each_member's_sign": {"agree": 4, "disagree": 0}, "on_each_pair's_order": {"agree": 6, "disagree": 0}, "mean_difference": 0.01, "mean_absolute_difference_as_percent_of_the_mean_size": 0.9, "mean_absolute_difference_in_changes_between_members_as_percent_of_their_mean_size": 9.6}}}]}